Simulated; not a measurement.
{"formula": "TiRu4Si3", "space_group": "Pmmm", "property": "Bader charges", "method": {"name": "r²SCAN, with Bader's analysis of the density", "program": "our DFT code", "known_error": "In our tests on over 100 crystals, our DFT code's and VASP's mean charges of an element differed by 0.01 e in the median, and by about 0.3 e at most, in perchlorates, where our DFT code's match a calculation with all the electrons."}, "notes": ["Sites are numbered by element in the order of the structure's list, and are given only where an element's atoms differ by 0.05 e or more.", "A Bader charge is not an oxidation state: in a salt it's usually smaller, and in an alloy it also counts how the atoms share the space.", "Our own script averages the atoms' charges, and gives any maximum of the density on a bond between two like atoms of a non-metal or metalloid to those atoms.", "Electrons between the atoms, as in an electride, count as an atom's unless the density has a maximum there."], "structure": {"cell": {"a": 2.969, "b": 4.16, "c": 8.294}, "sites": [["Ti", "1a", 0, 0, 0], ["Ru", "1f", 0.5, 0.5, 0], ["Ru", "1h", 0.5, 0.5, 0.5], ["Ru", "2s", 0.5, 0, 0.2577], ["Si", "1c", 0, 0, 0.5], ["Si", "2r", 0, 0.5, 0.2493]], "relaxed_in": "r²SCAN", "starting_structure": "a calculated one from the Alexandria database"}, "values": {"mean_charges_e": {"Ti": 1.46, "Ru": -0.85, "Si": 0.64}, "charges_of_unlike_sites_e": {"Ru1": -0.96, "Ru2": -0.72, "Ru3": -0.86, "Si1": 0.79, "Si2": 0.57}, "mean_basin_volumes_Å3": {"Ti": 8.4, "Ru": 15.8, "Si": 10.3}}, "ground_state": {"method": "r²SCAN", "program": "our DFT code", "energy_above_hull_meV_per_atom": 62, "magnetic_order": "none"}, "run_times": {"this_property": ["Our DFT code, r²SCAN single point with Bader charges (8 atoms, 840 k-points): 27 s on 4 vCPUs (AMD EPYC)."]}}